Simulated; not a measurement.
{"film": "amorphous InGaZnO₄ (cooled at 270 K/ps)", "defect": "one Cl in place of an O", "series": "Cl atoms in place of O in amorphous InGaZnO₄ (cooled at 270 K/ps), from site to site", "method": "Plane-wave PAW DFT in our DFT code, at the one k-point (¼, ¼, ¼) and at the film's own fixed lattice. r²SCAN found the structures, with the middle of a smooth cutoff at 330 eV in the searches and then at 540 eV. HSE06, DD-PBE0 and HISS are single points at those structures, at 510 eV. DD-PBE0 has 1/ε∞ = 0.279 of exact exchange, by the film's calculated ε∞, and HISS is a double range-separated hybrid. An even number of electrons was relaxed without spin, and then tested for a lower magnetic state in r²SCAN, but not in the hybrids. \"HSE06, relaxed\" is no single point, but has each structure converged again in HSE06. At each charge DFT relaxed starting structures about the site. Where a first round of those gave a form of the wanted sort, with an even number of electrons, a learned potential proposed more. The lowest form of that sort was taken, which needn't be the lowest in the cell. Where hops were searched, it then settled, step by step, into any lower minimum that it reaches with its charge kept, either over less than 0.2 eV or, if that minimum is no hop away, by a way no higher than its lowest hop. The film wasn't annealed about it. At +1 it's the ion Cl⁻ at the chosen O's site, or within 2.5 Å of it. At −1, r²SCAN searched for a form that traps two further electrons on metals, of which one lies within 4.2 Å of that site or of the ion. Where there is none, or the level (+1/−1) lies over the conduction edge, it's a shallow donor as far as this search shows, and any such trap is at most metastable. Its starts had the ion at or beside its site, so that form and level are for an ion that has had no time to diffuse away. Parting into a neutral vacancy and a distant ion is often lower, and is estimated apart, where both were calculated. That adds the vacancy's formation energy to that of the added ion that is its cell's lowest in r²SCAN, with no interaction or barrier. Charge 0 wasn't searched, since all three traps of one electron that we tested gave it to the band in a larger cell. A formation energy has the Fermi level at the same method's conduction edge, counts Cl from ½Cl₂ and O from ½O₂ at rest, and has Kumagai and Oba's correction for a charge's images. A level (q/q′) is the Fermi level at which those charges' lowest forms tie. Unless they say otherwise, levels are counted from the same method's conduction edge in the perfect cell, with its atoms at rest, so a positive one is in the band. The valence edge is that cell's highest filled level, and a level under it means that the holes would rather be in the band. Two charges' forms may lie at different places, and what is calculated from both then includes the energy of that move. The edges are from a 2×2×2 mesh through Γ. Electrons that spread over more than a quarter of the atoms are the band's, and give no value. Atoms' charges and spins, lengths and harmonic wavenumbers are r²SCAN's, the last with all but the defect's own atoms held. A free energy adds the ideal gases, those atoms' modes and an O₂'s spin states, less the chosen O's three modes for each O of the film that those atoms include or replace, and no other change in the film's vibrations or edges. To see whether the glass itself had relaxed, each of r²SCAN's forms was undone and relaxed, which can miss a gain. A form one hop away wasn't, and may include one. It's the end of a hop that was recorded, and others may end lower. In, Ga and Zn count as bonded to O, F or N within 2.65, 2.35 and 2.5 Å, and to Cl within 0.35 more. Two anions are bonded within 2.1 Å, or 2.3 with Cl. A metal's count of O leaves out an added O₂. Its bond to O is broken or made if it passes that length by 0.15 Å on both sides. Coordinates are in Å from the middle of the defect's anions, or from the O that has most of a lone hole, as are a form's distances to the chosen site and to other forms. The film's change leaves out any atom that is added or taken out, with its bonds.", "film's_making": "The film is modelled by 8 cubic, periodic and stoichiometric cells of 168 atoms, with no surface and no hydrogen of their own. A learned potential cooled each from a melt, at 270 K/ps from 1,900 to 700 K, at no pressure. r²SCAN relaxed the cells to zero pressure, though a cube keeps a shear stress of about 1 GPa, and aged them: it put a vacancy (neutral, and +2) or a proton at each O, or a hydride beside each metal atom, relaxed, undid that and relaxed again, and kept any form that was over 0.04 eV lower with no O–O or metal–metal bond. A wider search can still find lower ones. A sputtered or ALD film isn't made so, and its structure may differ.", "known_errors": "At 30 sites of ten such defects in three compositions, r²SCAN's search was repeated with up to twice the starts and other random shakes. Of their 55 forms, 51 kept their energy within 0.05 eV. The other four differed by 0.3 to 0.5 eV (20 to 35% of r²SCAN's mean gap), two each way, so a search can miss a lower form. The two that fell were among the five traps beside F or Cl, so the level (+1/−1) may well be too high, there by 0.15 eV. In cells four times as large, relaxed again in r²SCAN at the lower cutoff and with no new search, 55 formation energies moved by 0.13 eV, and 39 levels by 0.12 (root mean squares; both about 9% of that gap). Those of charged added O, of two holes and of two trapped electrons moved by up to 0.5. At the same structures, 16 r²SCAN levels differed in VASP by 0.04 eV, and 47 formation energies by 0.08 (root mean squares; 3 and 6% of that gap). At 15 sites this defect's formation energy at +1 was higher there, by 0.13 eV (9%) on average, for a reason that we haven't traced. From each method's conduction edge, 27 two-electron levels of added O, and of N, F or Cl in an O's place, lay on average 0.60 eV higher in r²SCAN than in the RPA with G₀W₀'s edge, and 0.42 higher in HSE06 (20 and 14% of G₀W₀'s gap). DD-PBE0's and HISS's differed from the RPA's by 2 and 4% of it (root mean squares).", "lab_check": "No energy or level of this defect in an amorphous film was compared with a measurement, so those and their trends with composition are unchecked. In crystals, the enthalpies of making ZnCl₂, GaCl₃ and InCl₃ from their metals' oxides and Cl₂, with O₂ given off, were compared with measured ones, at 298 K and with r²SCAN's harmonic modes. HSE06's were 0.06 eV off for each Cl (a root mean square; 25% of these small enthalpies), within our bar of 0.2 eV, r²SCAN's 28%, DD-PBE0's 24% and HISS's 9%. HSE06's changes between metals were off by 12% of the measured changes, within our bar of 50%. None has dispersion, which would lower these open crystals, so errors may cancel there. HSE06's gap of amorphous InGaZnO₄ is 21% under measured ones, and DD-PBE0's and HISS's are 8 to 9% over.", "cell": {"atoms": "In24 Ga24 Zn24 O96", "side_Å": 12.87, "film's_density_g/cm³": 5.75}, "site": "cell 4, site 79 (InGaZn2), an O that was chosen at random, apart from its cell's others", "that_O_in_the_perfect_film": {"its_metals_(and_how_many_O_each_has)": "Ga at 1.84 Å (4 O), Zn at 2.05 Å (4 O), In at 2.14 Å (6 O), Zn at 2.18 Å (4 O)", "Bader_charge_e": -1.32, "electron's_potential_energy_over_the_mean_at_O_eV": -0.22, "atoms_within_3.5_Å_of_it_xyz": "O 0.00 0.00 0.00; Ga 0.89 -1.14 1.14; Zn -1.47 -0.83 -1.17; In 0.77 1.17 -1.62; Zn -1.62 1.38 0.47; O -0.87 2.48 -0.97; O 1.45 0.02 2.46; O -1.02 0.34 -2.68; O -0.49 -2.27 1.71; O -3.03 0.15 -0.22; O 1.96 -2.39 0.23; O 1.60 -0.57 -2.75; O -1.45 1.80 2.35; O -1.68 -2.68 -0.99"}, "cell's_gap_eV": {"r²SCAN": 1.23, "HSE06": 2.37, "DD-PBE0": 3.34, "HISS": 3.25, "HSE06, relaxed": 2.43}, "calculated_static_permittivity_in_the_correction": 12.3, "charges": [{"charge": "+1", "starting_structures": "25", "it_is": "a chloride ion", "its_anions": [{"atom": "Cl", "its_metals_(and_how_many_O_each_has)": "Zn at 2.41 Å (3 O), In at 2.50 Å (5 O), Zn at 2.60 Å (3 O)", "Bader_charge_e": -0.61}], "from_the_chosen_site_Å": 0.34, "film's_change": {"furthest_move": "Ga by 2.23 Å", "move_over_0.5_Å": "1 Ga, 2 Zn and 7 O", "bonds_broken": "1 In–O, 2 Ga–O and 1 Zn–O", "bonds_made": "3 Ga–O and 3 Zn–O"}, "atoms_within_3.5_Å_xyz": "Cl 0.00 0.00 0.00; Zn -1.71 -0.62 -1.57; In 0.71 1.43 -1.92; Zn -1.89 1.79 0.17; O 1.94 0.90 1.90; O 2.32 -1.82 0.05; O -0.68 -2.33 1.70; Ga 2.96 -0.23 0.88; O -0.93 2.72 -1.27; O -3.12 0.47 -0.54; O -0.99 0.55 -3.01; O -1.93 -2.45 -1.15; O -1.63 2.07 2.05; In 0.39 2.17 2.56; O 1.69 -0.30 -3.03", "its_own_atoms'_wavenumbers_cm⁻¹": [279, 215, 160], "formation_energy_eV": {"r²SCAN": 1.81, "HSE06": 2.17, "DD-PBE0": 2.58, "HISS": 2.72, "HSE06, relaxed": 2.19}, "of_which_the_images'_correction_in_r²SCAN_eV": 0.04, "to_add_for_a_free_energy_eV": {"against": "1 bar of Cl₂ and 0.2 bar of O₂"}}, {"charge": "−1", "starting_structures": "47, of which 33 shared their charge with a band, or had no bond to hold it", "it_is": "a chloride ion, with two electrons trapped near it", "its_anions": [{"atom": "Cl", "its_metals_(and_how_many_O_each_has)": "In at 2.44 Å (5 O), Zn at 2.46 Å (3 O), Zn at 2.77 Å (3 O)", "Bader_charge_e": -0.65}], "trapped_electrons": {"of_the_highest_filled_level": "In with 3 O has 27% (and gains 0.83 e), Ga with 4 O has 11% (and gains 0.30 e)", "closest_of_those_metals": "In–Ga at 2.61 Å, against 3.01 in the perfect film"}, "from_the_chosen_site_Å": 0.49, "film's_change": {"furthest_move": "Ga by 1.61 Å", "move_over_0.5_Å": "2 Ga, 6 O and 1 Zn", "bonds_broken": "3 In–O and 2 Ga–O", "bonds_made": "1 In–O, 1 Ga–O and 4 Zn–O"}, "atoms_within_3.5_Å_xyz": "Cl 0.00 0.00 0.00; In 0.37 1.43 -1.94; Zn -1.90 -0.77 -1.36; Zn -2.22 1.65 0.23; O 0.84 -0.30 2.67; O -1.30 -2.14 1.51; Ga 0.41 -2.04 2.17; O -1.31 2.62 -1.20; O -1.43 0.48 -2.80; In 0.13 1.89 2.64; O 1.02 -3.07 0.77; In 2.26 -1.61 -1.88; O 1.23 -0.27 -3.13; O -1.90 1.86 2.11; O -3.39 0.27 -0.48", "its_own_atoms'_wavenumbers_cm⁻¹": [312, 173, 123], "trapped_electrons'_Kohn–Sham_level_from_the_conduction_edge_eV": {"r²SCAN": -0.43, "HSE06": -1.04, "DD-PBE0": -1.9, "HISS": -1.55, "HSE06, relaxed": -1.13}, "formation_energy_eV": {"r²SCAN": 3.7, "HSE06": 3.53, "DD-PBE0": 3.11, "HISS": 3.33, "HSE06, relaxed": 3.49}, "of_which_the_images'_correction_in_r²SCAN_eV": 0.09, "to_add_for_a_free_energy_eV": {"against": "1 bar of Cl₂ and 0.2 bar of O₂"}}], "between_the_charges'_forms_in_r²SCAN_Å": {"+1 and −1": 0.4}, "levels_from_the_conduction_edge_eV": {"(+1/−1)": {"r²SCAN": 0.94, "HSE06": 0.68, "DD-PBE0": 0.27, "HISS": 0.3, "HSE06, relaxed": 0.65}}, "stablest_of_these_charges_at_the_conduction_edge,_before_any_hop": {"r²SCAN": "+1", "HSE06": "+1", "DD-PBE0": "+1", "HISS": "+1", "HSE06, relaxed": "+1"}, "those_methods_agree_on_it": true, "formation_energy_of_this_site's_bare_vacancy,_before_any_settling_elsewhere,_by_charge_eV": {"+2": {"r²SCAN": 4.88, "HSE06": 5.16, "DD-PBE0": 6.02, "HISS": 6.18, "HSE06, relaxed": 5.2}, "0": {"r²SCAN": 4.15, "HSE06": 3.97, "DD-PBE0": 4.05, "HISS": 4.45, "HSE06, relaxed": 3.96}}, "energy_of_filling_it_from_½Cl₂,_with_electrons_at_the_conduction_edge_eV": {"from charge 0 to +1": {"r²SCAN": -2.34, "HSE06": -1.8, "DD-PBE0": -1.47, "HISS": -1.73, "HSE06, relaxed": -1.77}, "from charge +2 to +1": {"r²SCAN": -3.07, "HSE06": -2.98, "DD-PBE0": -3.44, "HISS": -3.46, "HSE06, relaxed": -3.01}}, "if_it_parts_into_that_vacancy_and_a_distant_ion": {"added_ions_compared_in_this_cell": 1, "formation_energy_of_the_lowest_at_−1_eV": {"r²SCAN": -1.67, "HSE06": -1.69, "DD-PBE0": -2.19, "HISS": -2.42, "HSE06, relaxed": -1.73}, "its_sum_with_the_neutral_vacancy's_eV": {"r²SCAN": 2.48, "HSE06": 2.28, "DD-PBE0": 1.86, "HISS": 2.03, "HSE06, relaxed": 2.24}, "that_sum_over_the_searched_form_at_−1_eV": {"r²SCAN": -1.21, "HSE06": -1.25, "DD-PBE0": -1.26, "HISS": -1.29, "HSE06, relaxed": -1.25}, "level_(+1/−1)_with_that_sum,_from_the_conduction_edge_eV": {"r²SCAN": 0.34, "HSE06": 0.05, "DD-PBE0": -0.36, "HISS": -0.34, "HSE06, relaxed": 0.02}}, "notes": ["At charge +1, this is the form into which it settled while its hops were searched, 0.44 eV under the first search's lowest in r²SCAN. ", "At charge −1, in r²SCAN, the highest filled level lies within 0.55 eV of the conduction edge, so in a larger cell the band may take its electrons.", "At charge +1, the film doesn't go back once the defect is undone, but in r²SCAN stays 1.34 eV over where it began.", "In r²SCAN, HSE06, DD-PBE0, HISS and relaxed HSE06 it's a shallow donor here, unless the ion can leave its site behind, and this form at −1 is at most metastable."], "note_on_the_runs": "A run of rough relaxations has up to four, with the time of all and the steps of the longest.", "run_times": ["rough r²SCAN relaxations of a search, in our DFT code, 37 runs (168 atoms): 92 to 2,825 s each on 4 vCPUs (AMD EPYC, Intel Xeon).", "relaxations with a learned potential, and not DFT (168 atoms): 6 s on one shared H100.", "r²SCAN relaxation and single point, in our DFT code, 4 runs (168 atoms): 152 to 355 s each on 8 vCPUs (AMD EPYC, Intel Xeon).", "single points in HSE06, DD-PBE0, HISS, with the search for lower states, in our DFT code, 3 runs (168 atoms): 42 to 70 s each on one H100.", "HSE06 relaxation and single point, in our DFT code, 3 runs (168 atoms): 25 to 45 s each on one H100.", "r²SCAN force constants by finite differences, in our DFT code, 4 runs (168 atoms): 219 to 1,023 s each on 8 vCPUs (AMD EPYC, Intel Xeon).", "the molecule Cl₂ in each method, with its modes, in our DFT code (2 atoms): 148 s on 8 vCPUs (AMD EPYC).", "the molecule O₂ in each method, in our DFT code (2 atoms): 69 s on one H200.", "rough r²SCAN relaxations of a search, in our DFT code (168 atoms): 53 s on 8 vCPUs (AMD EPYC).", "r²SCAN relaxation and single point, in our DFT code (168 atoms): 19 s on one H200.", "single points in HSE06, DD-PBE0, HISS, with the search for lower states, in our DFT code (168 atoms): 38 s on one H200.", "HSE06 relaxation and single point, in our DFT code (168 atoms): 20 s on one H200.", "single points in r²SCAN, HSE06, DD-PBE0, HISS, with the search for lower states, in our DFT code (168 atoms): 122 s on one H200.", "single points in HSE06, with the search for lower states, in our DFT code (168 atoms): 40 s on one H200."]}